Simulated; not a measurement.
{"formula": "SrAu2GaAl", "space_group": "P4/nmm", "property": "Bader charges", "method": {"name": "r²SCAN, with Bader's analysis of the density", "program": "our DFT code", "known_error": "In our tests on over 100 crystals, our DFT code's and VASP's mean charges of an element differed by 0.01 e in the median, and by about 0.3 e at most, in perchlorates, where our DFT code's match a calculation with all the electrons."}, "notes": ["Sites are numbered by element in the order of the structure's list, and are given only where an element's atoms differ by 0.05 e or more.", "A Bader charge is not an oxidation state: in a salt it's usually smaller, and in an alloy it also counts how the atoms share the space.", "Our own script averages the atoms' charges, and gives any maximum of the density on a bond between two like atoms of a non-metal or metalloid to those atoms.", "Electrons between the atoms, as in an electride, count as an atom's unless the density has a maximum there.", "The values leave out spin–orbit coupling."], "values": {"mean_charges_e": {"Sr": 1.43, "Au": -1.66, "Ga": 0.33, "Al": 1.57}, "charges_of_unlike_sites_e": {"Au1": -0.87, "Au2": -2.45}, "mean_basin_volumes_Å3": {"Sr": 18.8, "Au": 30.4, "Ga": 16.9, "Al": 10.1}}, "structure": {"origin_choice": 2, "cell": {"a": 4.484, "c": 10.597}, "sites": [["Sr", "2c", 0.25, 0.25, 0.245], ["Au", "2a", 0.75, 0.25, 0], ["Au", "2c", 0.25, 0.25, 0.6258], ["Ga", "2c", 0.25, 0.25, 0.8723], ["Al", "2b", 0.75, 0.25, 0.5]], "relaxed_in": "r²SCAN", "starting_structure": "a calculated one from the Open Quantum Materials Database"}, "ground_state": {"method": "r²SCAN", "program": "our DFT code", "energy_above_hull_meV_per_atom": 2, "magnetic_order": "none"}, "run_times": {"this_property": ["Our DFT code, r²SCAN single point with Bader charges (10 atoms, 432 k-points): 26 s on 4 vCPUs (AMD EPYC)."]}}